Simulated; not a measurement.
{"formula": "Ru2MnGe", "space_group": "Fm-3m", "property": "relaxed structure and ground state", "method": {"name": "rev-vdW-DF2", "program": "VASP 6.6.1", "in_general": "The crystal is relaxed with density functional theory in VASP, a plane-wave PAW code, using rev-vdW-DF2, a nonlocal van der Waals functional, with spin. DFT starts from a learned potential's guess (PET-MAD or PET-OMat) where that lies near the starting structure, and from the starting structure too where the guess goes far. A few collinear magnetic orders are tried wherever a moment survives, and the relaxation keeps the starting symmetry unless such an order lowers it. All this is at 0 K, for perfectly ordered crystals, without zero-point energy, spin–orbit coupling or a Hubbard U. VASP gives the energies, forces and stresses, and our own optimiser moves the atoms and the cell, with the stress corrected for the finite cutoff.", "caveats": ["This functional's exchange is a GGA's, which makes a magnetic insulator's gap far too narrow, or closes it. In our test rev-vdW-DF2 gave NiCl₂ 1.0 eV, where HSE06 gave 4.2."]}, "notes": ["This functional's exchange is a GGA's, which makes a magnetic insulator's gap far too narrow, or closes it. In our test rev-vdW-DF2 gave NiCl₂ 1.0 eV, where HSE06 gave 4.2."], "structure": {"cell": {"a": 5.969}, "sites": [["Ru", "8c", 0.25, 0.25, 0.25], ["Mn", "4a", 0, 0, 0], ["Ge", "4b", 0.5, 0.5, 0.5]], "relaxed_in": "rev-vdW-DF2", "starting_structure": "a calculated one from the Materials Cloud three-dimensional crystals database, as copied in the data set Massive Atomic Diversity", "before_relaxation": {"space_group": "Fm-3m", "cell": {"a": 5.924}, "sites": [["Ru", "8c", 0.25, 0.25, 0.25], ["Mn", "4a", 0, 0, 0], ["Ge", "4b", 0.5, 0.5, 0.5]]}}, "values": {"volume_Å3_per_atom": 13.29, "density_g_per_cm3": 10.3, "formation_energy_eV_per_atom": -0.23, "band_gap_eV": 0.0, "magnetic_order": "antiferromagnetic", "net_spin_moment_μB_per_formula_unit": 0.0, "largest_atomic_spin_moment_μB": 2.98}, "notes_on_the_results": {"notes": ["Relaxed Ru₂MnGe: space group Fm-3m, 4 atoms in the primitive cell, 13.29 Å³ per atom, 10.30 g/cm³", "Neighbours: Ru has 4 Ge at 2.58 Å, 4 Mn at 2.58 Å and 6 Ru at 2.98 Å. Mn has 8 Ru at 2.58 Å and 6 Ge at 2.98 Å. Ge has 8 Ru at 2.58 Å and 6 Mn at 2.98 Å.", "Formation energy: −0.230 eV per atom, from hcp Ru (space group P6_3/mmc), antiferromagnetic γ-Mn (space group I4/mmm, not its usual form) and Ge (space group Fd-3m).", "Magnetism: antiferromagnetic, with no net moment. Spins are opposed in half of the Mn–Mn pairs at 4.22 Å and in all at 5.97 Å. The spins form alternating (111) layers, 3.4 Å apart. The moments within atomic spheres, whose radii are about 0.4 of each atom's shortest bond and so grow with it, are Ru ±0.07, Mn ±2.98 μB.", "This is the lowest state found from five collinear starts. On the structure relaxed from parallel spins, rougher runs with fewer k-points give the states these energies in meV per Mn, by the share of Mn–Mn pairs that are opposed: this order (half at 4.22 Å and all at 5.97 Å), −37; parallel, 0; 2/3 at 4.22 Å and none at 5.97 Å, +47; 2/3 at 4.22 Å and 1/3 at 5.97 Å, +65. With each relaxed and with the full k-points, this state lies 34 meV per Mn below parallel spins. The list leaves out the state without moments, which lies at +1054.", "Band gap (rev-vdW-DF2): none, so it is a metal. The density of states at the Fermi level, averaged over about 0.1 eV, is 0.64 per eV per atom."]}, "run_times": {"this_calculation": ["VASP, rev-vdW-DF2 single point, 8 runs: from 23 s (4 atoms, 432 k-points, light settings) to 3.6 min (8 atoms, 500 k-points, spin-polarised) on 16 vCPUs, summing to 10 min.", "VASP, rev-vdW-DF2 single point (16 atoms, 128 k-points, spin-polarised, light settings): 5.3 min on 32 vCPUs (AMD EPYC).", "The learned potential PET-OMat, finite-difference Hessian to precondition DFT's relaxation, 4 runs: from 9 s (4 atoms) to 12 s (8 atoms) on 4 vCPUs (AMD EPYC), summing to 42 s.", "VASP, rev-vdW-DF2 relaxation, 4 runs (spin-polarised): from 93 s (4 atoms, 7×7×7 k-mesh, 3 steps) to 11 min (8 atoms, 500 k-points, 3 steps) on 16 vCPUs, summing to 23 min.", "VASP, rev-vdW-DF2 single point with band energies (8 atoms, 500 k-points, bands at 150 k-points, spin-polarised): 6.3 min on 16 vCPUs (Intel Xeon).", "Together these used 13 vCPU-hours."]}}